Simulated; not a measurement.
{"formula": "Na2Sc2MoO6", "space_group": "C2/m", "property": "refractive index and optical absorption", "method": {"name": "r²SCAN+U by independent particles, moved to HSE06's gap, without excitons, local fields, phonons or spin–orbit coupling", "program": "dft", "known_error": "We have no test on magnets, and in our tests on 54 other crystals with direct gaps over 1.2 eV, it missed the refractive index measured below the gap by 3% on average."}, "notes": ["In a magnet one shift for all transitions is crude, and those within an ion's own shell, which colour many such crystals, are missing.", "The onsets share the error of HSE06's gap. In our one test on a magnet of a 4d or 5d metal HSE06's gap was about 2 eV wider than the measured one, and in 44 magnetic insulators of 3d metals it missed by 0.7 eV on average.", "Coordinates of k are in the reciprocal axes of the conventional cell.", "The remaining notes are on the crystal's structure and ground state.", "The gap in r²SCAN+U may be too narrow, but a U on Mo or W can also open a gap in a crystal that is really a metal.", "r²SCAN+U can choose the wrong magnetic order, or give one to a crystal that really has none."], "caution": "Some of these results are doubtful; see the notes after them.", "structure": {"cell": {"a": 5.478, "b": 9.308, "c": 5.768, "beta": 108.84}, "sites": [["Na", "4g", 0, 0.1659, 0], ["Sc", "4h", 0, 0.3374, 0.5], ["Mo", "2c", 0, 0, 0.5], ["O", "4i", 0.2613, 0, 0.3009], ["O", "8j", 0.2227, 0.1639, 0.693]], "relaxed_in": "r²SCAN+U (U = 2.7 eV on Mo)", "starting_structure": "a calculated one from the Alexandria database"}, "values": {"refractive_index_at_long_wavelengths": 1.99, "electronic_permittivity": 3.95, "refractive_index_at_589_nm": 2.1, "refractive_index_at_589_nm_by_polarisation": {"at 6° from c": 1.89, "nearly perpendicular to the bc plane": 2.09, "along b": 2.31}, "birefringence_at_long_wavelengths": 0.249, "birefringence_at_589_nm": 0.425, "abbe_number": null, "onset_of_direct_absorption_at_1_per_μm_eV": 2.14, "onset_above_band_gap_eV": 0.44, "onset_of_direct_absorption_at_10_per_μm_eV": 4.17, "direct_absorption_at_589_nm_per_μm": 0.34, "efficiency_of_an_ideal_solar_cell_0.5_μm_thick_by_direct_absorption_percent": 6.3}, "ground_state": {"method": "r²SCAN+U", "program": "dft", "energy_above_hull_meV_per_atom": 69, "magnetic_order": "ferromagnetic", "kind_of_order_is_decided_in_this_method": false}, "notes_on_the_results": {"notes": ["Every transition is moved up by 0.26 eV, which makes the least direct gap 1.70 eV, as in HSE06. That is also its band gap.", "The transition across r²SCAN+U's least direct gap, at the zone-boundary point k = (0, 1, 0), is forbidden or nearly so: its Kane energy 2|p|²/m is under 0.01 eV. The first transition at that point whose mean Kane energy is 1 eV or more lies 2.66 eV higher.", "Direct absorption that is under 1 per μm, but can still matter in a thick piece, begins at the least direct gap of 1.70 eV.", "Some polarisation reaches 1 per μm at 2.11 eV, but from 2.50 to 3.79 eV none does, and only at 4.07 eV do they all. The first polarisation lies along b and the last at 22° from c, 90° apart. In between, the strongest absorption falls back to 0.00 per μm, at 2.68 eV.", "Up to 9 eV, the mean ε₂, smoothed by 0.1 eV, has peaks of 0.26 at 2.3 eV, 2.1 at 4.4 eV, 2.8 at 5.9 eV and 5.7 at 8.2 eV.", "Light of 589 nm lies above the direct gap, so the index there is the real part of a complex one, which we haven't tested and which can change fast with the wavelength. The mean index doesn't rise from 656 nm to 486, where it is 2.05 and 2.04, so it has no Abbe number.", "Sunlight (AM1.5G) offers 22.3 mA/cm² above the band gap of 1.70 eV, of which a film 500 nm thick on a mirror, with no reflection at its front, absorbs 5.0. With only the radiative loss of a perfect absorber with that gap, a film's efficiency would be 6.3%.", "A weaker band lies below the main absorption, and the onset at 1 per μm may be either's.", "HSE06 can hold up moments and open a false gap in a compound of a 4d or 5d metal that is really a metal, as many ruthenates and molybdates are.", "The remaining notes are on the crystal's structure and ground state.", "The magnetic order is undecided, since the lowest states are too close to rank with confidence.", "The gap depends on the order: in r²SCAN+U and on the same k-points, another state, with opposed spins and no net moment, has a gap that is 0.16 eV wider."]}, "run_times": {"this_property": ["HSE06 single point with band energies, 2 runs (11 atoms, 63 k-points, bands at 5 k-points, spin-polarised): 27 s each on 16 vCPUs.", "PBEsol+U single point, 2 runs (11 atoms, 3×3×3 k-mesh, spin-polarised): 7 s each on 4 vCPUs (Intel Xeon).", "PBEsol+U search for the lowest filling of the orbitals (11 atoms, 3×3×3 k-mesh, spin-polarised, light settings): 23 s on 4 vCPUs (Intel Xeon).", "r²SCAN+U single point with independent-particle optics (11 atoms, 294 k-points, 93 bands, k·p interpolation between the k-points, spin-polarised): 74 s on 16 vCPUs (Intel Xeon).", "r²SCAN+U single point with independent-particle optics (11 atoms, 294 k-points, 1 k-point for the optics, 30 empty bands, spin-polarised): 46 s on 16 vCPUs (Intel Xeon).", "Together these used 49 vCPU-minutes."]}}